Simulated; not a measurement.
{"formula": "Er2Ge2O7", "space_group": "P4_12_12", "property": "point defect", "of": {"defect": "interstitial Ge"}, "method": {"name": "HSE06 supercell at one k-point, with the atoms held where r²SCAN left them after a search in PBEsol, and corrected for its size", "program": "VASP 6.6.1, with our DFT code for the band gap and the permittivities, and pydefect 0.10.1 for the correction"}, "notes": ["Charges from +4 to 0 were calculated, in a supercell of 88 atoms whose images lie 9.6 Å apart. There, at one mean-value k-point, away from Γ, VASP relaxed 19 defect structures with PBEsol, and then, with r²SCAN, the best at each charge that the defect held. A relaxation stops, often at its first step in the second functional, once it is predicted to gain under 4 meV more in the first or 8 meV in the second, and that gain is counted. One that runs out of steps may have up to 50 meV left. The size correction (after Kumagai and Oba) uses a static permittivity of 10.1 to 11.7 by axis.", "Only its likeliest places were calculated, so a lower one may have been missed. Only the nearest neighbours are listed, so longer bonds may be left out.", "The remaining notes are on the crystal's structure and ground state.", "A real form can lie above another if it is made at high pressure or temperature. DFT can also misrank two forms, as r²SCAN puts rutile above anatase, and hcp Co above bcc.", "Er is calculated as trivalent, with its 4f electrons held in the core, so their moment and levels are left out. Its PAW file is pslibrary's, regenerated with an added f projector that was set by agreement with VASP.", "The gap in r²SCAN is usually too narrow, but the 4f levels that are left out, above all Pr's and Tb's, can really lie inside a wide gap, and make the real one narrower still."], "caution": "Some of these results are doubtful; see the notes after them.", "values": {"host_band_gap_eV": 5.77, "stable_charges": [4, 2, 0], "further_charges_may_be_stable": true, "transition_levels": [{"charges": "+4/+2", "above_valence_band_eV": 2.48, "below_conduction_band_eV": 3.29}, {"charges": "+2/0", "above_valence_band_eV": 3.91, "below_conduction_band_eV": 1.86}]}, "structure": {"cell": {"a": 6.754, "c": 12.304}, "sites": [["Er", "8b", 0.1265, 0.3546, 0.1145], ["Ge", "8b", 0.1005, 0.151, 0.6315], ["O", "4a", 0.8041, 0.8041, 0], ["O", "8b", 0.0342, 0.0778, 0.872], ["O", "8b", 0.0645, 0.6623, 0.179], ["O", "8b", 0.1432, 0.3192, 0.2942]], "relaxed_in": "r²SCAN", "starting_structure": "a measured one from the Crystallography Open Database"}, "ground_state": {"method": "r²SCAN", "program": "our DFT code", "energy_above_hull_meV_per_atom": 16, "magnetic_order_without_4f_moments": "none"}, "notes_on_the_results": {"notes": ["VASP then ran HSE06 on five of the defect's structures and on the perfect cell, with the atoms held. Those are the states that were stable in r²SCAN or might become so, and the hybrid hasn't tested any other charge. The valence-band top is the perfect cell's highest level, moved by r²SCAN's step from its k-point to the true top, and the gap of 5.8 eV is HSE06's by our DFT code. The 4f electrons of Er are held in the core, so any band edge, level or trapping that they would bring is left out.", "As the Fermi level rises through the gap, the defect's charge goes from +4 to +2, then 0. (+4/+2) lies 2.48 eV above the valence-band top and 3.29 eV below the conduction-band bottom. It takes more than one electron at once (negative U), and there the charge +3 lies 0.31 eV higher. (+2/0) lies 3.91 eV above the valence-band top and 1.86 eV below the conduction-band bottom. It takes more than one electron at once (negative U), and there the charge +1 lies 0.65 eV higher. No negative state was found to be stable in the gap.", "Counting from the valence-band top, the study from r²SCAN's energies, in the same gap, has (+4/+2) at 2.45 eV; (+2/0) at 3.77 eV.", "At a charge of +2, it has 2 O at 1.78 to 2.13 Å, and one O atom has moved 0.9 Å away from it. At a charge of 0, it has 3 O at 1.87 to 1.94 Å, and 2 O atoms have moved 1.2 to 1.3 Å off their sites. At a charge of +4, it has 4 O at 1.76 to 1.87 Å, and one Ge atom has moved 1.2 Å away from it.", "No run was made at a negative charge, since the search stops where PBEsol shows no level of the defect's own for more electrons, so such a state isn't ruled out.", "HSE06 often makes so wide a gap too narrow, by a few tenths of an eV or, in the widest, by over 2 eV, so levels may lie further from one edge or both than is given, and one just inside the true gap may be missed.", "The remaining notes are on the crystal's structure and ground state.", "The crystal lies 16 meV per atom above another structure of this formula, one built by analogy with a form of Ho₂Ge₂O₇, in space group Fd-3m."], "on_the_method": {"known_error": "This sort of defect wasn't checked systematically, but donors' levels deeper than 0.1 eV were 0.3 eV from measured ones on average, and anion vacancies' 0.5 eV."}}, "run_times": {"this_property": ["Our DFT code, r²SCAN single point (44 atoms, 16 k-points): 27 s on 4 vCPUs (Intel Xeon).", "Our DFT code, HSE06 single point (44 atoms, 8 k-points): 1.7 min on 16 vCPUs (Intel Xeon).", "Our DFT code, r²SCAN single point with band energies (44 atoms, 75 k-points, bands at 4 k-points): 20 s on 16 vCPUs (Intel Xeon).", "Our DFT code, r²SCAN DFPT Γ-point phonons, permittivity and Born charges with their ground state (44 atoms, 16 k-points, 72-point k-mesh for the field's response in a reduced basis): 38 min on 16 vCPUs (Intel Xeon).", "pydefect, finite-size charge corrections, 22 runs: 2 to 3 s each on 4 vCPUs (AMD EPYC), summing to 57 s.", "Its runs, timed or not, include those on the perfect crystal, and the semilocal search for the defect's structures."]}}